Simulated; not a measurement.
{"formula": "C8H10N4O2", "space_group": "P-1", "property": "orbital make-up of the electronic states", "method": {"name": "r²SCAN+rVV10, with Löwdin's projections of the states", "program": "our DFT code", "known_error": "In our tests on 61 crystals, our DFT code and VASP agreed within 0.05 eV on a centre and 1 point on a share nine times in ten, but another choice of orbitals often changes a share by 10 to 60% of itself, and typically moves a centre by 0.1 eV, or by 0.3 for an early metal's d and 0.7 for a metal's p."}, "notes": ["Our DFT code projects the states on free atoms' orbitals, made orthogonal by Löwdin's method, and our own script averages over energy, so counts and shares are approximate.", "A shell's centre is the mean energy of the middle 80% of its filled states, over all its element's atoms, and its marks are the means around their 10% and 90% points. Its count includes its share of the bonds, so a formally empty shell has one too.", "What a shell has below the lowest energy that is counted, as in the 2s bands of N, O and F, is left out, so its count can be short.", "Energies are from the valence-band top, and states are counted down to −12 eV. A shell may have gaps between its marks, so its centre is a mean and needn't be a level. Weight in a distant band can pull a mark far out, and the centre too.", "The shares of the highest filled and the lowest empty state are means over any states that are degenerate with them. Those within 0.3 eV can differ, since a flatter band nearby can outweigh that state.", "The rest of the states lies in shells that aren't named, such as most elements' outer s, or in no orbital, as between the atoms."], "caution": "The crystal's structure or ground state is in some doubt; see the notes after the results.", "structure": {"cell": {"a": 5.835, "b": 7.307, "c": 10.088, "alpha": 100.83, "beta": 92.8, "gamma": 94.26}, "sites": [["C", "2i", 0.0692, 0.3781, 0.1535], ["C", "2i", 0.0891, 0.8444, 0.0931], ["C", "2i", 0.1404, 0.2293, 0.9254], ["C", "2i", 0.1606, 0.6993, 0.8677], ["C", "2i", 0.2178, 0.3408, 0.0475], ["C", "2i", 0.2395, 0.8093, 0.99], ["C", "2i", 0.2486, 0.7253, 0.5071], ["C", "2i", 0.3499, 0.2746, 0.5699], ["H", "2i", 0.1435, 0.6113, 0.5364], ["H", "2i", 0.2541, 0.1987, 0.8438], ["H", "2i", 0.2761, 0.6705, 0.7869], ["H", "2i", 0.1336, 0.8122, 0.4629], ["H", "2i", 0.2505, 0.356, 0.6446], ["H", "2i", 0.3477, 0.8084, 0.5948], ["H", "2i", 0.2848, 0.281, 0.4678], ["H", "2i", 0.3341, 0.1282, 0.5809], ["H", "2i", 0.3935, 0.4024, 0.0628], ["H", "2i", 0.4158, 0.869, 1.0067], ["O", "2i", 0.0344, 0.9996, 0.3078], ["O", "2i", 0.3801, 0.0124, 0.2378], ["N", "2i", 0.1302, 0.4918, 0.2788], ["N", "2i", 0.1725, 0.9589, 0.2203], ["N", "2i", 0.3477, 0.5419, 0.2957], ["N", "2i", 0.4107, 0.6526, 0.4098]], "relaxed_in": "r²SCAN+rVV10", "starting_structure": "a measured one from the Crystallography Open Database"}, "values": {"filled_shells": {"C 2p": {"electrons_per_atom": 2.8, "centre_eV": -5.23, "lower_mark_eV": -9.4, "upper_mark_eV": -1.6}, "H 1s": {"electrons_per_atom": 0.7, "centre_eV": -5.75, "lower_mark_eV": -9.5, "upper_mark_eV": -3.4}, "O 2p": {"electrons_per_atom": 4.4, "centre_eV": -3.79, "lower_mark_eV": -8.6, "upper_mark_eV": -1.6}, "N 2p": {"electrons_per_atom": 2.7, "centre_eV": -5.28, "lower_mark_eV": -8.6, "upper_mark_eV": -0.5}}, "shares_within_0.3_eV_of_the_valence_band_top_percent": {"N 2p": 51, "C 2p": 34, "O 2p": 7, "H 1s": 6, "the rest": 2}, "shares_within_0.3_eV_of_the_conduction_band_bottom_percent": {"N 2p": 35, "O 2p": 35, "C 2p": 26, "H 1s": 2, "the rest": 3}, "shares_of_the_highest_filled_state_percent": {"N 2p": 52, "C 2p": 33, "O 2p": 8, "H 1s": 6, "the rest": 1}, "shares_of_the_lowest_empty_state_percent": {"O 2p": 34, "N 2p": 34, "C 2p": 27, "H 1s": 2, "the rest": 3}}, "ground_state": {"method": "r²SCAN+rVV10", "program": "our DFT code", "energy_above_hull_meV_per_atom": 390, "magnetic_order": "none"}, "notes_on_the_results": {"notes": ["The remaining notes are on the crystal's structure and ground state.", "Its volume ends 10% smaller than in the measured structure from which it began. The calculation leaves out thermal and zero-point expansion.", "In our tests on crystals of molecules, so narrow a gap in r²SCAN+rVV10 was typically 25 to 40% narrower than HSE06's, which may itself be too narrow."]}, "run_times": {"this_property": ["Our DFT code, r²SCAN+rVV10 single point with density of states (48 atoms, 60 k-points, 480-point k-mesh for the density of states): 62 s on 16 vCPUs (AMD EPYC)."]}}